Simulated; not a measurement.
{"formula": "Ti6IrPd", "space_group": "I4/mmm", "property": "Bader charges", "method": {"name": "r²SCAN, with Bader's analysis of an all-electron density by linearised augmented plane waves (LAPW), on the structure that was relaxed by PAW", "program": "The DFT code, after a first analysis in the DFT code", "known_error": "LAPW is used since a first analysis by PAW showed a very flat density between the atoms. There a small change of the density can create, remove or multiply the electrons outside the atoms, and the DFT code warns that even a small error or strain can change an atom's charge by over 1 e. We give no figure for LAPW's own error, and these values are for one functional, one volume and one k-mesh, and for its default basis. A larger basis can still change or remove a faint maximum."}, "notes": ["Sites are numbered by element in the order of the structure's list, and are given only where an element's atoms differ by 0.05 e or more.", "A Bader charge is not an oxidation state: in a salt it's usually smaller, and in an alloy it also counts how the atoms share the space.", "Our own script averages the atoms' charges, and gives any maximum of the density on a bond between two like atoms of a non-metal or metalloid to those atoms.", "Electrons between the atoms, as in an electride, count as an atom's unless the density has a maximum there.", "The values leave out spin–orbit coupling."], "caution": "The crystal's structure or ground state is in some doubt; see the notes after the results.", "values": {"mean_charges_e": {"Ti": 0.63, "Ir": -2.09, "Pd": -1.34}, "charges_of_unlike_sites_e": {"Ti1": 0.37, "Ti2": 0.76}, "mean_basin_volumes_Å3": {"Ti": 13.6, "Ir": 24.4, "Pd": 20.2}, "electrons_outside_the_atoms_per_formula_unit": 0.37}, "structure": {"cell": {"a": 4.378, "c": 13.344}, "sites": [["Ti", "4e", 0, 0, 0.2487], ["Ti", "8g", 0, 0.5, 0.1185], ["Ir", "2a", 0, 0, 0], ["Pd", "2b", 0, 0, 0.5]], "relaxed_in": "r²SCAN", "starting_structure": "a calculated one from the Alexandria database"}, "ground_state": {"method": "r²SCAN", "program": "dft", "energy_above_hull_meV_per_atom": 55, "magnetic_order": "none"}, "notes_on_the_results": {"notes": ["The density has maxima away from the nuclei, whose 0.37 electrons per formula unit belong to no atom.", "Those maxima are faint: on the way to a nearby nucleus the density falls by at most 0.089%. The charges of a formula unit's atoms add up to the electrons outside the atoms, and so depend on them too.", "A run by PAW on the same build, with a cutoff of 700 eV, has 0.35 electrons per formula unit outside the atoms, and the same charges within 0.01 e.", "The remaining notes are on the crystal's structure and ground state.", "Another structure of this formula, one from OQMD in space group Pm-3, lies 54 meV per atom below the crystal."]}, "run_times": {"this_property": ["r²SCAN single point with Bader charges (8 atoms, 800 k-points): 90 s on 4 vCPUs (Intel Xeon).", "r²SCAN all-electron LAPW single point with Bader charges (8 atoms, 800 k-points): 2.7 min on 4 vCPUs (Intel Xeon).", "r²SCAN single point with Bader charges (8 atoms, 800 k-points, 700 eV cutoff): 34 s on 4 vCPUs (Intel Xeon).", "Together these used 19 vCPU-minutes."]}}